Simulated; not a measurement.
{"property": "binding energies and charge levels of a defect pair", "host": "SiGe, ordered as zinc blende (the real alloy is random)", "formula": "SiGe", "space_group": "F-43m", "defect": "As on a site of Si next to a vacancy of Si", "symbol": "As_Si–v_Si", "method": "The defects' values and the gaps are calculated by DFT, and not measured. The main ones are the hybrid HSE06's, with r²SCAN's beside them where those were obtained. The program is the DFT code (and for some runs version 0.2.0), a plane-wave PAW code, at 420 eV, with one mean-value k-point in each supercell. In every functional the cell is held at r²SCAN's lattice, and the host's sites and the distances between them are r²SCAN's. At each charge r²SCAN relaxed many starts in the small cell (sites, bonds made or broken, spins and random moves), and the best of those in the main cell. HSE06 then relaxed the best few at the charges that might be stable, with further starts where a carrier might settle on one atom. In the main cell the lowest states' energies add r²SCAN's change from that k-point to a 2×2×2 mesh. Charged cells have Kumagai and Oba's correction (Phys. Rev. B 89, 195205), by our own code, with the static permittivity. Band edges are the perfect crystal's in the same functional, a hybrid's from a coarse mesh plus r²SCAN's change to a fine one, and they aren't shifted to the measured gap. As a check of the size, r²SCAN's lowest structures were relaxed again in the large cell. There is no spin–orbit coupling, dispersion term or vibrational energy. Each run's spin is collinear and fixed. Open shells with no net spin were tried only on dangling bonds in a covalent crystal, or where some moments had turned over by themselves. Holes on separate anions were mostly tried only with parallel spins, so their net spin is undecided.", "known_error": "Against 60 measured levels of pairs, most of them in Si and none a deep one in an oxide, this method's HSE06 missed by 0.09 eV on average and by at most 0.42, so close levels or spins may be in the wrong order, and 14 of the 60 came out metastable or at or beyond a band's edge. Against 18 measured binding energies HSE06 missed by 0.21 eV on average and by at most 0.74, nearly always binding too strongly. Other functionals' values weren't checked against measurements. Levels in wide-gap oxides and nitrides are probably less sure, since they move with the share of exact exchange. The large cell moved about 95% of r²SCAN's levels and bindings by 0.09 eV or less, though it tends to move a layered host's further. Searching 61 defects again, with three times the random moves, found a lower state in HSE06 for 5 of them, by 0.2 to 0.5 eV, and at 7 of 183 stable charges.", "definitions": "The two parts are nearest neighbours of their kinds of site, and an interstitial lies beside its partner or on an atom beside it. A binding energy is the separate parts' energy less the pair's, so it's positive where they attract. At a fixed charge the parts share it in the cheapest way that their counted states allow, which may leave a hole (h⁺) or an electron (e⁻) to the crystal. At a given Fermi level each has its own stable charge, and electrons come and go at that level. A neutral defect is the lowest of its neutral state and its charged ones with their carriers given to the crystal, at the band's edge or self-trapped. Each charge has the lowest sites, shape and spin that were found for it, so a level may join states on unlike sites. Levels are thermodynamic. Stable charges, structures and unlabelled values are HSE06's. A level at or just beyond an edge is of a localised state, and may lie inside the real gap, above all where HSE06's is too narrow. Another functional's values are for the same charges, from its own valence band, and may lie outside its own gap. They're left out where no such state was obtained in it, or its lowest isn't counted. A state isn't counted if a carrier has over 30% of its weight spread on the far half of the atoms, so shallow, hydrogen-like levels are missing, and such a donor or acceptor shows as charged across the gap. Nor is one in which the host breaks down at an extreme charge, by joining its anions with more holes than the parts bring or by further atoms leaving their sites, though most that have a milder charge's shape do count, as do most pairs with v_O at +2. Such states weren't searched in full. A state's energy is its cell's less the perfect cell's, with its electrons exchanged at the valence band's top and no reservoir for its atoms. Its nearest atoms are in Å from its middle. An atom's moment is the spin in its share of the cell, which can be a neighbour's dangling bond's. A small v is a vacancy.", "notes_with_values_in_HSE06_unless_they_name_another_method": ["Some of these results are doubtful; see the notes after them."], "band_gap_eV": {"HSE06": 1.1, "r2SCAN": 0.77}, "binding_energies": {"at_fixed_charge": [{"reaction": "As_Si(+1) + v_Si(0) → As_Si–v_Si(+1)", "binding_eV": {"HSE06": 0.14, "r2SCAN": 0.18, "r2SCAN_in_the_large_cell": 0.18}}, {"reaction": "As_Si(+1) + v_Si(-1) → As_Si–v_Si(0)", "binding_eV": {"HSE06": 0.4, "r2SCAN": 0.4, "r2SCAN_in_the_large_cell": 0.43}}, {"reaction": "As_Si(+1) + v_Si(-2) → As_Si–v_Si(-1)", "binding_eV": {"HSE06": 0.77, "r2SCAN": 0.75, "r2SCAN_in_the_large_cell": 0.75}}, {"reaction": "As_Si(+1) + v_Si(-3) → As_Si–v_Si(-2)", "binding_eV": {"HSE06": 1.06, "r2SCAN": 1.03, "r2SCAN_in_the_large_cell": 1.03}}, {"reaction": "As_Si(+1) + v_Si(-3) + e⁻ → As_Si–v_Si(-3)", "binding_eV": {"HSE06": 1.15}}], "by_fermi_level_in_HSE06": [{"fermi_level": "the valence band's top", "reaction": "As_Si(+1) + v_Si(+1) + e⁻ → As_Si–v_Si(+1)", "binding_eV": {"HSE06": 0.0}}, {"fermi_level": "mid-gap", "reaction": "As_Si(+1) + v_Si(-1) + e⁻ → As_Si–v_Si(-1)", "binding_eV": {"HSE06": 0.45}}, {"fermi_level": "the conduction band's bottom", "reaction": "As_Si(+1) + v_Si(-3) + e⁻ → As_Si–v_Si(-3)", "binding_eV": {"HSE06": 1.15}}], "between_neutral_defects_in_HSE06": {"binding_eV": {"HSE06": 1.12}, "with_their_carriers_in_the_crystal": ["As_Si(+1)"]}}, "stable_charges_in_HSE06": [1, 0, -1, -2, -3], "charge_transition_levels": [{"transition": "(+1/0)", "above_valence_band_eV": {"HSE06": 0.11, "r2SCAN": 0.0, "r2SCAN_in_the_large_cell": -0.01}, "below_conduction_band_in_HSE06_eV": 0.99}, {"transition": "(0/-1)", "above_valence_band_eV": {"HSE06": 0.49, "r2SCAN": 0.3, "r2SCAN_in_the_large_cell": 0.31}, "below_conduction_band_in_HSE06_eV": 0.6}, {"transition": "(-1/-2)", "above_valence_band_eV": {"HSE06": 0.75, "r2SCAN": 0.58, "r2SCAN_in_the_large_cell": 0.58}, "below_conduction_band_in_HSE06_eV": 0.35}, {"transition": "(-2/-3)", "above_valence_band_eV": {"HSE06": 1.0, "r2SCAN": 0.84}, "below_conduction_band_in_HSE06_eV": 0.1}], "levels_at_or_just_beyond_an_edge_in_HSE06": [{"transition": "(+2/+1)", "above_valence_band_eV": {"HSE06": -0.1, "r2SCAN": -0.19, "r2SCAN_in_the_large_cell": -0.09}, "below_conduction_band_in_HSE06_eV": 1.19}], "parts_alone": {"As_Si": {"stable_charges_in_HSE06": [1], "charge_transition_levels": []}, "v_Si": {"stable_charges_in_HSE06": [1, 0, -1, -2, -3], "charge_transition_levels": [{"transition": "(+1/0)", "above_valence_band_eV": {"HSE06": 0.14, "r2SCAN": 0.04, "r2SCAN_in_the_large_cell": 0.07}, "below_conduction_band_in_HSE06_eV": 0.96}, {"transition": "(0/-1)", "above_valence_band_eV": {"HSE06": 0.37, "r2SCAN": 0.22, "r2SCAN_in_the_large_cell": 0.24}, "below_conduction_band_in_HSE06_eV": 0.73}, {"transition": "(-1/-2)", "above_valence_band_eV": {"HSE06": 0.86, "r2SCAN": 0.65, "r2SCAN_in_the_large_cell": 0.63}, "below_conduction_band_in_HSE06_eV": 0.24}, {"transition": "(-2/-3)", "above_valence_band_eV": {"HSE06": 1.04, "r2SCAN": 0.86, "r2SCAN_in_the_large_cell": 0.86}, "below_conduction_band_in_HSE06_eV": 0.06}], "levels_at_or_just_beyond_an_edge_in_HSE06": [{"transition": "(+2/+1)", "above_valence_band_eV": {"HSE06": -0.06, "r2SCAN": -0.26, "r2SCAN_in_the_large_cell": -0.21}, "below_conduction_band_in_HSE06_eV": 1.16}]}}, "states": [{"method": "HSE06, with r²SCAN's change to the finer mesh in its energy", "charge": 3, "stable_for_fermi_levels_eV": null, "net_spin_μB": 0, "structure": "One As lies on a 4-fold site of Si, with 4 Ge at 2.47 to 2.51 Å. A 4-fold site of Si is empty, 3.87 Å from the As.", "energy_eV": {"HSE06": -3581.128}, "of_which_Kumagai_Oba_correction_eV": 0.598}, {"method": "HSE06, with r²SCAN's change to the finer mesh in its energy", "charge": 2, "stable_for_fermi_levels_eV": null, "net_spin_μB": 1, "structure": "One As lies on a 4-fold site of Si, with 4 Ge at 2.47 to 2.51 Å. A 4-fold site of Si is empty, 3.88 Å from the As. Its largest moments, in μB, are 0.47 on Ge.", "energy_eV": {"HSE06": -3581.428}, "of_which_Kumagai_Oba_correction_eV": 0.245}, {"method": "HSE06, with r²SCAN's change to the finer mesh in its energy", "charge": 1, "stable_for_fermi_levels_eV": [0.0, 0.11], "net_spin_μB": 2, "structure": "One As lies on a 4-fold site of Si, with 4 Ge at 2.47 to 2.54 Å. A 4-fold site of Si is empty, 3.86 Å from the As. Its largest moments, in μB, are 0.41 on Ge, 0.30 on Ge and 0.28 on Ge.", "energy_eV": {"HSE06": -3581.524}, "of_which_Kumagai_Oba_correction_eV": 0.045, "nearest_atoms": ["As 1.37 -1.36 0.02", "Ge -0.23 0.20 1.22", "Ge -0.10 2.61 -1.35", "Ge -2.67 0.06 -1.37", "Ge -2.70 2.66 1.33", "Ge 0.00 -2.83 -1.43", "Ge 2.82 0.01 -1.44", "Ge 2.83 -2.83 1.40"], "next_state_found": {"method": "HSE06, with r²SCAN's change to the finer mesh in its energy", "higher_by_eV": {"HSE06": 0.04}, "net_spin_μB": 0, "structure": "One As lies on a 4-fold site of Si, with 4 Ge at 2.46 to 2.51 Å. A 4-fold site of Si is empty, 3.95 Å from the As."}}, {"method": "HSE06, with r²SCAN's change to the finer mesh in its energy", "charge": 0, "stable_for_fermi_levels_eV": [0.11, 0.49], "net_spin_μB": 1, "structure": "One As lies on a 4-fold site of Si, with 4 Ge at 2.46 to 2.52 Å. A 4-fold site of Si is empty, 3.93 Å from the As. Its largest moments, in μB, are 0.41 on Ge.", "energy_eV": {"HSE06": -3581.415}, "of_which_Kumagai_Oba_correction_eV": 0, "nearest_atoms": ["As 0.03 -1.38 1.40", "Ge 1.07 0.24 -0.22", "Ge -1.17 0.25 -2.77", "Ge 1.10 2.58 -2.79", "Ge -1.32 2.71 -0.08", "Ge 1.40 -2.84 2.83", "Ge -1.43 -2.77 -0.03", "Ge -1.44 0.01 2.80"], "next_state_found": {"method": "HSE06, with r²SCAN's change to the finer mesh in its energy", "higher_by_eV": {"HSE06": 0.02}, "net_spin_μB": 3, "structure": "One As lies on a 4-fold site of Si, with 4 Ge at 2.47 to 2.58 Å. A 4-fold site of Si is empty, 3.83 Å from the As. Its largest moments, in μB, are 0.41 on Ge, 0.40 on Ge, 0.40 on Ge and 0.24 on Ge."}}, {"method": "HSE06, with r²SCAN's change to the finer mesh in its energy", "charge": -1, "stable_for_fermi_levels_eV": [0.49, 0.75], "net_spin_μB": 2, "structure": "One As lies on a 4-fold site of Si, with 4 Ge at 2.46 to 2.56 Å. A 4-fold site of Si is empty, 3.90 Å from the As. Its largest moments, in μB, are 0.35 on Ge, 0.35 on Ge and 0.20 on Ge.", "energy_eV": {"HSE06": -3580.924}, "of_which_Kumagai_Oba_correction_eV": 0.117, "nearest_atoms": ["As 0.03 -1.38 1.38", "Ge 1.06 0.28 -0.28", "Ge 1.15 2.60 -2.60", "Ge -1.28 2.66 -0.14", "Ge -1.28 0.14 -2.66", "Ge 1.38 -2.84 2.84", "Ge -1.44 0.01 2.79", "Ge -1.44 -2.79 -0.01"], "next_state_found": {"method": "HSE06, with r²SCAN's change to the finer mesh in its energy", "higher_by_eV": {"HSE06": 0.02}, "net_spin_μB": 0, "structure": "One As lies on a 4-fold site of Si, with 4 Ge at 2.47 to 2.60 Å. A 4-fold site of Si is empty, 3.87 Å from the As. Its largest moments, in μB, are 0.37 on Ge and -0.36 on Ge. With opposed moments it may be a broken-symmetry stand-in, in which case the true spin state and the gaps to other spins may differ."}}, {"method": "HSE06, with r²SCAN's change to the finer mesh in its energy", "charge": -2, "stable_for_fermi_levels_eV": [0.75, 1.0], "net_spin_μB": 1, "structure": "One As lies on a 4-fold site of Si, with 4 Ge at 2.47 to 2.63 Å. A 4-fold site of Si is empty, 3.82 Å from the As. Its largest moments, in μB, are 0.26 on Ge and 0.15 on Ge.", "energy_eV": {"HSE06": -3580.175}, "of_which_Kumagai_Oba_correction_eV": 0.397, "nearest_atoms": ["As -1.35 1.35 0.05", "Ge 0.34 -0.38 1.09", "Ge 2.50 -2.50 1.20", "Ge 2.52 -0.23 -1.30", "Ge 0.17 -2.54 -1.32", "Ge -2.80 0.02 -1.45", "Ge -2.84 2.84 1.34", "Ge -0.01 2.79 -1.46"]}, {"method": "HSE06, with r²SCAN's change to the finer mesh in its energy", "charge": -3, "stable_for_fermi_levels_eV": [1.0, 1.1], "net_spin_μB": 0, "structure": "One As lies on a 4-fold site of Si, with 4 Ge at 2.48 to 2.67 Å. A 4-fold site of Si is empty, 3.79 Å from the As.", "energy_eV": {"HSE06": -3579.175}, "of_which_Kumagai_Oba_correction_eV": 0.844, "nearest_atoms": ["As -1.34 1.34 0.05", "Ge 0.42 -0.42 1.04", "Ge 2.48 -2.47 1.20", "Ge 2.54 -0.17 -1.20", "Ge 0.17 -2.54 -1.20", "Ge -2.79 0.01 -1.46", "Ge -0.01 2.79 -1.46", "Ge -2.84 2.84 1.33"]}], "search": {"charges_tried": [-5, -4, -3, -2, -1, 0, 1, 2, 3, 4, 5], "r2SCAN_relaxations_in_the_small_cell": 473, "r2SCAN_relaxations_in_the_main_cell": 106, "HSE06_relaxations": 19}, "host_crystal": {"lattice": "relaxed in r²SCAN", "primitive_cell_Å": ["2.7725 -2.7725 0.0000", "-2.7725 0.0000 -2.7724", "2.7725 2.7725 0.0000"], "atoms_Å": ["Ge 2.7725 2.7725 0.0000", "Si 1.3863 -1.3863 -1.3862"], "static_permittivity_in_r2SCAN_xx_yy_zz": [13.0, 13.0, 13.0], "supercells": {"small": {"atoms": 64, "nearest_image_Å": 11.1}, "main": {"atoms": 216, "nearest_image_Å": 16.6, "matrix": [[3, 6, 3], [3, 0, 3], [3, 0, -3]], "k_point": [0.23, -0.23, -0.25]}, "large": {"atoms": 512, "nearest_image_Å": 22.2}}}, "notes_on_the_results": {"notes_with_values_in_HSE06_unless_they_name_another_method": ["As_Si–v_Si(+1) is metastable: in r²SCAN the same atoms are 0.36 eV lower as another defect, which isn't counted and wasn't itself searched. There: One Ge lies 0.38 Å from a 4-fold site of Si, with 3 Ge at 2.46 to 2.53 Å. One As lies on a 4-fold site of Si, with 3 Ge at 2.48 Å. A 4-fold site of Ge is empty, 2.04 Å from the Ge and 2.16 Å from the As. Those two atoms are 3.51 Å apart.", "As_Si–v_Si(+1) has another spin within 0.1 eV, so its spin is undecided.", "As_Si–v_Si(0) is metastable: in r²SCAN the same atoms are 0.36 eV lower as another defect, which isn't counted and wasn't itself searched. There: One Ge lies 0.49 Å from a 4-fold site of Si, with 3 Ge at 2.47 to 2.59 Å and 1 Si at 3.06 Å. One As lies on a 4-fold site of Si, with 3 Ge at 2.48 Å. A 4-fold site of Ge is empty, 1.98 Å from the Ge and 2.16 Å from the As. Those two atoms are 3.47 Å apart. Its largest moments, in μB, are 0.47 on Si.", "As_Si–v_Si(0) has another spin within 0.1 eV, so its spin is undecided.", "As_Si–v_Si(-1) is metastable: in r²SCAN the same atoms are 0.37 eV lower as another defect, which isn't counted and wasn't itself searched. There: One Ge lies 0.41 Å from a 4-fold site of Si, with 3 Ge at 2.49 to 2.51 Å. One As lies on a 4-fold site of Si, with 3 Ge at 2.47 to 2.48 Å. A 4-fold site of Ge is empty, 1.99 Å from the Ge and 2.20 Å from the As. Those two atoms are 3.45 Å apart.", "As_Si–v_Si(-1) has another spin within 0.1 eV, so its spin is undecided.", "As_Si–v_Si(-2) is metastable: in r²SCAN the same atoms are 0.63 eV lower as another defect, which isn't counted and wasn't itself searched. There: One Ge lies on a 4-fold site of Si, with 3 Ge at 2.44 to 2.46 Å and 1 As at 2.48 Å. One As lies on a 4-fold site of Ge, with 2 Si at 2.40 Å and 1 Ge at 2.48 Å. A 4-fold site of Si is empty, 3.88 Å from the Ge and 2.19 Å from the As. Those two atoms are 2.48 Å apart. Its largest moments, in μB, are 0.21 on Ge and 0.20 on Ge.", "As_Si–v_Si(-3) is metastable: in r²SCAN the same atoms are 0.67 eV lower as another defect, which isn't counted and wasn't itself searched. There: One Ge lies on a 4-fold site of Si, with 3 Ge at 2.45 to 2.46 Å and 1 As at 2.48 Å. One As lies on a 4-fold site of Ge, with 2 Si at 2.40 Å and 1 Ge at 2.48 Å. A 4-fold site of Si is empty, 3.87 Å from the Ge and 2.16 Å from the As. Those two atoms are 2.48 Å apart.", "As_Si–v_Si(-3) is metastable: in HSE06 the same atoms are 0.20 eV lower as another defect, which isn't counted and wasn't itself searched. There: One Ge lies 0.72 Å from a 4-fold site of Si, with 3 Ge at 2.55 to 2.59 Å, 2 Si at 2.96 Å and 1 As at 3.15 Å. One As lies on a 4-fold site of Si, with 4 Ge at 2.48 to 3.15 Å. A 4-fold site of Ge is empty, 1.68 Å from the Ge and 2.12 Å from the As. Those two atoms are 3.15 Å apart.", "v_Si(0) has another spin within 0.1 eV, so its spin is undecided.", "v_Si(-2) has another spin within 0.1 eV, so its spin is undecided."]}, "run_times": ["search of many r²SCAN relaxations, four at a time, in the small cell, 16 runs (63 to 64 atoms): 600 to 1,921 s each on 16 vCPUs (AMD EPYC).", "r²SCAN relaxation, in the main cell, 105 runs: 5 to 16 s each on one H100.", "HSE06 band edges, in the primitive cell (2 atoms): 12 s on 32 vCPUs (AMD EPYC).", "r²SCAN band edges, in the primitive cell, 2 runs (2 atoms): 7 to 19 s each on 32 vCPUs (AMD EPYC).", "HSE06 relaxation, in the main cell, 20 runs: 10 to 1,113 s each on one H100.", "r²SCAN single point, in the main cell on 2×2×2 k-points, 28 runs: 7 to 17 s each on one H100.", "r²SCAN single point, in the main cell on 2×2×2 k-points: 657 s on 16 vCPUs (AMD EPYC).", "r²SCAN single point, in the main cell, 12 runs: 4 to 7 s each on one H100.", "r²SCAN relaxation, in the large cell, 7 runs: 13 to 40 s each on one H100."]}